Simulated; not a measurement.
{"formula": "Y2NiGa", "space_group": "P4/mmm", "property": "plasma frequency and Fermi velocity", "method": {"name": "r²SCAN", "program": "The DFT code and BoltzTraP2 26.3.1", "known_error": "In our tests on 28 metals, its plasma frequencies missed the measured ones by 13% in the median and were mostly too high, most of all in the magnets Fe and FeSn, at 1.7 and 2.6 times the measured."}, "notes": ["BoltzTraP2 interpolated the bands from 770 irreducible k-points. The sums over the Fermi surface are at 300 K, without spin–orbit coupling. The plasma frequency is Drude's, unscreened. All electrons are taken to have one mean free path λ, which isn't calculated. Correlations that make electrons heavier are left out.", "These are the figures of the magnetic order that is given, and can change much with that order."], "caution": "The crystal's structure or ground state is in some doubt; see the notes after the results.", "structure": {"cell": {"a": 3.441, "c": 7.105}, "sites": [["Y", "2g", 0, 0, 0.232], ["Ni", "1c", 0.5, 0.5, 0], ["Ga", "1d", 0.5, 0.5, 0.5]], "relaxed_in": "r²SCAN", "starting_structure": "a calculated one from the Alexandria database"}, "values": {"plasma_frequency_eV": 3.41, "rms_fermi_velocity_1e5_m_per_s": 4.34, "resistivity_times_mean_free_path_1e-16_ohm_m2": 19.3, "lowest_plasma_frequency_eV": 2.38, "highest_plasma_frequency_eV": 3.83, "resistivity_times_mean_free_path_along_best_axis_1e-16_ohm_m2": 16.2, "resistivity_times_mean_free_path_along_worst_axis_1e-16_ohm_m2": 31.5}, "ground_state": {"method": "r²SCAN", "program": "dft", "energy_above_hull_meV_per_atom": 87, "magnetic_order": "antiferromagnetic", "kind_of_order_is_decided_in_this_method": false}, "notes_on_the_results": {"notes": ["The plasma frequency is 3.83 eV in the ab plane and 2.38 along c, with a root mean square of 3.41. On their own k-mesh, these sums have 0.50 states per eV and atom at the Fermi level.", "The resistivity times λ is 16.2 × 10⁻¹⁶ Ω m² in the ab plane and 31.5 along c, with a harmonic mean of 19.3.", "The remaining notes are on the crystal's structure and ground state.", "Another structure of this formula, one from Alexandria in space group P2_1/m, lies 44 meV per atom below the crystal.", "The magnetic order is undecided, since the lowest states are too close to rank with confidence. Only some starts reach its moments, and DFT often gives such a metal moments that the real one lacks, so this one's may not be real."]}, "run_times": {"this_property": ["r²SCAN single point with band energies, 7 runs (8 atoms, 1,280 k-points, spin-polarised): from 13 s (bands at 126 k-points) to 78 s (bands at 320 k-points) on 16 vCPUs, summing to 4.7 min.", "BoltzTraP2, band interpolation and Boltzmann transport, 4 runs (8 atoms, 12 bands): from 4 s (60 irreducible k-points) to 8 s (770 irreducible k-points) on 4 vCPUs (AMD EPYC), summing to 21 s.", "Together these used 77 vCPU-minutes."]}}